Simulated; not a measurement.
{"formula": "Fe3O4", "space_group": "Fd-3m", "property": "surface energy and work function", "of": {"face": "(3 1 1)", "terminations": ["3 O (out of 4 O), with Fe at 0.31 Å beneath it as cut", "O (out of 4 O), with Fe at 0.59 Å, 4 O at 1.22 Å and Fe at 1.54 Å beneath it as cut"]}, "method": {"name": "r²SCAN on a slab", "program": "dft", "known_error": "In our r²SCAN tests on four faces of Fe and Ni, work functions were 0.25 to 1.0 eV too low, and Fe's mean surface energy matched measurement; other magnets' are untested."}, "notes": ["The slab was started in the crystal's magnetic order, and no other was tried at the face.", "The surface stress is rough: in our test on one face of a metal, it went from 0.8 to 1.9 N/m with the mesh and the thickness.", "The moments are sizes, for each element's outermost atoms, however deep those lie. Each is within a sphere whose radius is about 0.4 of its atom's shortest bond, so a change in that bond at the face changes the value by that alone.", "The cut breaks 19.0 Fe–O (1.88 to 2.05 Å) bonds per nm², for the two new faces together.", "The slab's two sides differ, so its energy and stress are their means, and any pair of numbers is in the order of the terminations.", "The slab's atoms weren't shaken in DFT, so any distortion that orders the orbitals at the face may have been missed. In our tests with a U on six faces whose ions have a choice of orbitals, shaking lowered two surface energies, by 12 and 23%.", "The slab is bare and stoichiometric. A learned potential (PET-OMat) chose its cut and starting positions, from which r²SCAN relaxed it, with its middle held. A reconstruction may have been missed, and no other thickness was tried.", "The remaining notes are on the crystal's structure and ground state.", "Without a U, r²SCAN can turn an insulating oxide or halide with moments into a metal.", "r²SCAN can give a metal moments that are too large, or that the real one lacks, and can choose the wrong order."], "caution": "Some of these results are doubtful; see the notes after them.", "values": {"mean_surface_energy_J_per_m2": 1.21, "work_function_eV": [4.87, 5.26], "mean_tensile_surface_stress_averaged_over_directions_N_per_m": -0.6, "outer_atoms_move_out_from_slab_middle_A": [{"O": {"least": -0.1, "greatest": 0.08}}, {"O": 0.03}], "moment_within_spheres_of_topmost_atoms_μB": [{"Fe": 3.07}, {"Fe": 3.41}], "their_moment_within_spheres_in_the_crystal_μB": [{"Fe": 3.54}, {"Fe": 3.62}]}, "measured": ["The measured work function is 5.2 ± 0.15 eV, on the (100) face, with a distorted surface layer of octahedral iron and oxygen, from the cutoff of photoelectron spectra, on a film (Fonin et al., Physical Review B, 2005).", "A measured value depends on the face, and on how clean and flat the surface was.", "Measured on Fe3O4 (magnetite, Fd-3m): work function 5.2 eV (approximate value)."], "structure": {"origin_choice": 2, "cell": {"a": 8.354}, "sites": [["Fe", "8a", 0.125, 0.125, 0.125], ["Fe", "16d", 0.5, 0.5, 0.5], ["O", "32e", 0.2547, 0.2547, 0.2547]], "relaxed_in": "r²SCAN", "starting_structure": "a measured one from the Crystallography Open Database", "slab": {"atoms": 70, "thickness_A": 12.6, "surface_cell": {"a": 5.91, "b": 10.23, "gamma": 106.8}}}, "ground_state": {"method": "r²SCAN", "program": "dft", "energy_above_hull_meV_per_atom": 0, "magnetic_order": "ferrimagnetic"}, "notes_on_the_results": {"notes": ["Relaxed in a learned potential, the crystal itself gains a little by distorting, which may have lowered this surface energy by up to 0.08 J/m².", "The cut shares one plane's atoms unevenly between the two sides, and a face that ends in a whole plane can have very different values. The measurements needn't be of this ending.", "In r²SCAN+U (U = 2.5 eV on Fe) the crystal has a gap of 0.46 eV. Here it's relaxed and cut without the U, which our slabs keep only for closed shells, or for magnets with a clear gap. The slab's d or f electrons may still have settled in other orbitals than the crystal's, which isn't checked directly.", "Another cut of this face gives 1.18 J/m², as the mean of its two sides."]}, "run_times": {"this_property": ["The learned potential PET-OMat, first guess at the structure, which DFT may not use (14 atoms): 9 s on 4 vCPUs (Intel Xeon).", "The learned potential PET-OMat, screening and relaxations of candidate slabs, 4 runs: from 74 s (at most 96 atoms, 1 face) to 5.2 min (at most 96 atoms, 6 faces) on 16 vCPUs (AMD EPYC), summing to 12 min.", "r²SCAN relaxation in a fixed cell, 6 runs (spin-polarised, cell with vacuum): from 2.1 min (42 atoms, 49 k-points, 8 steps) to 15 min (70 atoms, 28 k-points, 8 steps) on 16 vCPUs (AMD EPYC), summing to 40 min.", "r²SCAN single point, 10 runs (spin-polarised): from 54 s (14 atoms, 1,600 k-points) to 12 min (70 atoms, 60 k-points, cell with vacuum) on 16 vCPUs (AMD EPYC), summing to 38 min.", "Together these used 24 vCPU-hours.", "These runs were for 6 cuts of its faces together."]}}